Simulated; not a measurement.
{"formula": "Ti4Nb4Pt", "space_group": "Fmmm", "property": "plasma frequency and Fermi velocity", "method": {"name": "r²SCAN", "program": "The DFT code and BoltzTraP2 26.3.1", "known_error": "In our tests on 28 metals, its plasma frequencies missed the measured ones by 13% in the median and were mostly too high, most of all in the magnets Fe and FeSn, at 1.7 and 2.6 times the measured."}, "notes": ["BoltzTraP2 interpolated the bands from 6180 irreducible k-points. The sums over the Fermi surface are at 300 K, without spin–orbit coupling. The plasma frequency is Drude's, unscreened. All electrons are taken to have one mean free path λ, which isn't calculated. Correlations that make electrons heavier are left out.", "These are the figures of the magnetic order that is given, and can change much with that order."], "caution": "The crystal's structure or ground state is in some doubt; see the notes after the results.", "structure": {"cell": {"a": 4.483, "b": 9.788, "c": 14.074}, "sites": [["Ti", "8h", 0, 0.3372, 0], ["Ti", "8i", 0, 0, 0.3284], ["Nb", "16m", 0, 0.1694, 0.1642], ["Pt", "4a", 0, 0, 0]], "relaxed_in": "r²SCAN", "starting_structure": "a calculated one from the Alexandria database"}, "values": {"plasma_frequency_eV": 2.53, "rms_fermi_velocity_1e5_m_per_s": 2.07, "resistivity_times_mean_free_path_1e-16_ohm_m2": 18.1, "lowest_plasma_frequency_eV": 2.39, "highest_plasma_frequency_eV": 2.66, "resistivity_times_mean_free_path_along_best_axis_1e-16_ohm_m2": 16.2, "resistivity_times_mean_free_path_along_worst_axis_1e-16_ohm_m2": 20.0}, "ground_state": {"method": "r²SCAN", "program": "dft", "energy_above_hull_meV_per_atom": 91, "magnetic_order": "antiferromagnetic"}, "notes_on_the_results": {"notes": ["The plasma frequency is 2.66 eV along a, 2.52 along b and 2.39 along c, with a root mean square of 2.53. On their own k-mesh, these sums have 0.98 states per eV and atom at the Fermi level.", "The resistivity times λ is 16.2 × 10⁻¹⁶ Ω m² along a, 18.6 along b and 20.0 along c, with a harmonic mean of 18.1.", "The remaining notes are on the crystal's structure and ground state.", "DFT often gives a metal weak moments that the real one lacks, so this one's may not be real."]}, "run_times": {"this_property": ["r²SCAN single point with band energies, 33 runs (18 atoms, 324 k-points, spin-polarised): from 70 s (bands at 380 k-points) to 4.8 min (bands at 386 k-points) on 16 vCPUs, summing to 95 min.", "BoltzTraP2, band interpolation and Boltzmann transport, 5 runs (18 atoms, 28 bands): from 4 s (60 irreducible k-points) to 38 s (2,316 irreducible k-points) on 4 vCPUs (AMD EPYC), summing to 64 s.", "BoltzTraP2, band interpolation and Boltzmann transport (18 atoms, 28 bands, 6,180 irreducible k-points): 2.4 min on 32 vCPUs (AMD EPYC).", "Together these used 27 vCPU-hours."]}}